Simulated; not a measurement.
{"formula": "NaFe3Al6Si6O21(BO3)3F", "space_group": "R3m", "property": "barrier to an ion's migration", "of": {"ion": "F", "charge": -1, "mechanism": "vacancy", "path": "the easiest"}, "method": {"name": "r²SCAN+U (U = 2.5 eV on Fe) in a supercell, on paths from nudged elastic bands in the learned potential PET-OMat", "program": "The DFT code, with UPET 0.3.1 and ASE 3.30 for the paths", "known_error": "For halide vacancies in seven simple salts in our tests, plain r²SCAN missed measured barriers by about 0.15 eV on average, and made the fluorides' too low; the highest of those barriers is about 1.0 eV; none of those tests was on a magnet."}, "notes": ["The barrier is the least energy, above the lowest form of one isolated vacancy, at which the hops that were found join into an endless path. The energy to make the vacancy, its binding to other defects, and zero-point motion are left out.", "The supercell has 100 atoms and repeats every 10.3 Å, with the crystal's lattice held. The vacancy is made by removing F⁻, against a uniform background charge, so no polaron goes with it.", "The potential's own figures and the size corrections come from structures that the learned potential PET-OMat relaxed and DFT didn't. The potential was trained on PBE, and has no notion of charge.", "Each energy has its own size correction, for the strain between the defect and its periodic copies, which the potential finds in a cell of 300 atoms.", "The search follows a limited number of forms and hops, and can miss a lower path.", "Fixed settings of the search for hops, unless a run says otherwise: BFGS relaxes the defect's forms to 0.015 eV/Å or for 150 steps, whichever comes first. Each hop is first relaxed halfway along, in up to 5 of the roomiest ways past the atoms in between. Only hops that may bear on a barrier, and a few more, get a band, by one of those ways. Another way gets one only if its middle lies below that band's top, so a lower way can be missed. A band starts with 5 to 9 images between its ends, and has springs of 1 eV/Å² and the improved tangent. FIRE moves it to 0.3 eV/Å or for 25 steps, and then, with its top image climbing and looser limits for the others, to 0.04 eV/Å or for 80 steps. A band that passes a resting place is split there. A top image that hasn't settled is then moved on its own, by BFGS. A hop is given up if its ends relax to other places, if over 0.12 eV/Å is left on its top image, or if an atom jumps over 2.2 Å between images. In a larger cell BFGS relaxes each form and saddle to 0.01 eV/Å or for 110 steps, with a saddle kept from moving along its unstable mode, or along its band if none is found. It counts as lost there if its fastest atom's distance to one of its 4 nearest neighbours changes by over 0.3 Å. Any band still running 120 minutes into the search is stopped, and so is any relaxation at 180 minutes.", "Fixed settings of the denser bands in PET-OMat: up to 12 hops that still have no saddle, and may decide the easiest path or the barrier that was asked for, get such bands from two starts, and keep the lower. Those have 7 to 35 images between their ends, whatever number the run has set, and springs of 5 eV/Å². FIRE moves them whole for up to 250 steps, and only then do their top images climb, by BFGS. They are given up 220 minutes into the search, and in this potential the search's other two limits on time are 180 minutes longer than usual.", "Fixed settings of DFT's correction of a hop: it takes up to 10 quasi-Newton steps, which start from the potential's force constants and move no atom over 0.2 Å. They end once the next is predicted to change the energy by under 0.02 eV, or 0.06 after the last that is allowed, and that change is added. A saddle whose first forces reach 0.15 eV/Å (rms) is also tested by a step off it, if any step is left.", "The remaining notes are on the crystal's structure and ground state.", "In our tests on oxides, the gap in r²SCAN with a U missed measured ones by 0.5 eV on average, and was about as often too wide as too narrow.", "r²SCAN+U can choose the wrong magnetic order, or give one to a crystal that really has none."], "caution": "Some of these results are doubtful; see the notes after them.", "structure": {"cell": {"a": 15.879, "c": 7.199}, "sites": [["Na", "3a", 0, 0, 0.0031], ["Fe", "9b", 0.0687, 0.9313, 0.604], ["Al", "18c", 0.0338, 0.4076, 0.2804], ["Si", "18c", 0.0007, 0.1919, 0.2194], ["B", "9b", 0.2226, 0.7774, 0.4327], ["O", "9b", 0.0907, 0.9093, 0.1373], ["O", "9b", 0.1335, 0.8665, 0.6949], ["O", "9b", 0.2393, 0.7607, 0.8092], ["O", "9b", 0.2726, 0.7274, 0.403], ["O", "18c", 0.0047, 0.1939, 0.4434], ["O", "18c", 0.0465, 0.3808, 0.8091], ["O", "18c", 0.1235, 0.3967, 0.4448], ["F", "3a", 0, 0, 0.4463]], "relaxed_in": "r²SCAN+U (U = 2.5 eV on Fe)", "starting_structure": "a calculated one from the Materials Project"}, "values": {"barrier_eV": 5.59, "path_crosses_the_crystal": "along c", "hops_calculated_in_DFT": [{"between": "two F sites", "length_Å": 7.2, "direction": "along c", "saddle_above_the_lowest_form_eV": 5.59}], "neighbours_of_the_moving_ion": {"at_the_limiting_saddle": "3 Fe at 2.05 Å and 3 O at 2.05 Å", "nearest_other_atom_there": "Na at 2.23 Å", "nearest_Fe_there_had_they_not_moved": "2.04 Å", "nearest_Fe_when_it_is_on_its_lattice_site": "3 at 2.20 Å"}, "size_correction_in_the_barrier_eV": -0.01, "by_the_learned_potential_alone": {"barrier_eV": 5.66, "energies_along_the_limiting_hop_without_size_correction_eV": [0.0, 0.04, 0.33, 0.79, 1.37, 1.98, 2.49, 2.97, 3.42, 3.79, 4.0, 4.06, 4.07, 4.12, 4.09, 3.79, 3.56, 3.51, 3.57, 3.71, 3.89, 4.08, 4.32, 4.59, 4.84, 5.01, 5.22, 5.51, 5.66, 5.27, 4.19, 2.8, 1.57, 0.73, 0.25, 0.04, 0.0], "limiting_hop_bows_by_Å": 2.0}}, "ground_state": {"method": "r²SCAN+U", "program": "dft", "energy_above_hull_meV_per_atom": 14, "magnetic_order": "ferrimagnetic", "kind_of_order_is_decided_in_this_method": false}, "notes_on_the_results": {"notes": ["The search tries no hop longer than 7.8 Å, and the 5.59 eV hop is nearly that long, so it may have missed a lower path.", "In the potential, and before any correction for the cell's size, the limiting hop has a resting place on the way, 2.16 eV below the saddle.", "The supercell's net moment is 10.0 μB with the vacancy at rest, and 10.0 at the saddle. Each was started from one pattern of spins, and other states of the spins or orbitals, which weren't searched, could shift the barrier.", "On the potential's vacancy and saddle, r²SCAN+U found forces of 0.21 eV/Å (rms). Relaxing them in r²SCAN+U moved atoms by up to 0.05 Å. That took 1 step for the vacancy and 1 step for the saddle.", "No barrier is given for all three directions, since F's sites don't join up in all three directions by hops of up to 7.8 Å, the longest that the search follows in so small a supercell.", "The potential's own barrier is rough, as any over 3 eV is, since a potential learns few cells that are so squeezed. To the potential this lattice is squeezed, with a mean pressure of 4.0 GPa, which can shift its own values. PET-OMat learned the oxides and fluorides of Fe with a Hubbard U. PET-OMat takes no spins as input, and learned mostly from parallel ones.", "In the supercell the potential has 5.66 eV for the saddle that limits its own easiest path, and on the same structures, with no atom moved, a second potential, MACE-MPA-0, has 5.62 eV.", "The remaining notes are on the crystal's structure and ground state.", "The magnetic order is undecided, since the lowest states are too close to rank with confidence.", "A non-collinear magnetic order, of which none was calculated, is likely to be lower."]}, "run_times": {"this_property": ["The learned potential PET-OMat, relaxations and nudged elastic bands for a vacancy's hops, then single points of the smaller cell in MACE-MPA-0 (99 atoms, at least 1 path, minima and saddles relaxed again with 299 atoms): 75 min on 16 vCPUs (AMD EPYC).", "The learned potential PET-OMat, finite-difference Hessian to precondition DFT's steps, 2 runs (99 atoms): 1.7 to 1.9 min each on 4 vCPUs (AMD EPYC).", "r²SCAN+U single point, 5 runs (99 atoms, 1 k-point, spin-polarised, charged cell): 14 to 21 s each on 16 vCPUs (AMD EPYC), summing to 81 s.", "Together these used 21 vCPU-hours."]}}